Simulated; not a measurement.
{"series": "The ions of CoClX, in the gas", "what_changes": "the ligand X", "about": "These values are gathered from the members' own records, and the series may have further members that aren't given here. A pair of members is compared in the methods that have both. The methods disagree on it if two put it in opposite orders, each by more than any stated margin, and it's otherwise too close to tell if one is within that margin. Signs are counted likewise. A percentage is null where the mean size is within the margin. Agreement between methods doesn't show that they're right.", "quantities": [{"quantity": "the vertical ionisation energy, in eV", "methods_and_checks": ["Single points in PySCF, in a triple-zeta basis with diffuse functions (quadruple zeta for CCSD(T)), on ωB97X-D3(BJ) structures, with a shared spin–orbit shift and, unless the value is vertical, zero-point energy. A member may never have been made. The check that follows covers only the members that are marked as within it. On 24 measured vertical ionisation energies of transition metals' compounds (d⁰ and d¹⁰ halides and oxides, metallocenes and two carbonyls), ωB97M-V is off by a mean of 0.22 eV (2.3%), which passes the limit of 5% that was set beforehand, as do its trends."], "members": [{"member": "CoHCl (X = H)", "ωB97M-V": 10.85, "PBE0-D3(BJ)": 10.58, "r²SCAN-D4": 10.14, "B2GP-PLYP-D3(BJ)": 10.82, "CCSD(T)": 10.78}, {"member": "CoFCl (X = F)", "ωB97M-V": 11.09, "PBE0-D3(BJ)": 10.77, "r²SCAN-D4": 10.2, "B2GP-PLYP-D3(BJ)": 11.07, "CCSD(T)": 11.07}, {"member": "CoCl2 (X = Cl)", "ωB97M-V": 10.92, "PBE0-D3(BJ)": 10.46, "r²SCAN-D4": 10.01, "B2GP-PLYP-D3(BJ)": 10.7, "CCSD(T)": 10.7}, {"member": "CoClBr (X = Br)", "ωB97M-V": 10.65, "PBE0-D3(BJ)": 10.21, "r²SCAN-D4": 9.77, "B2GP-PLYP-D3(BJ)": 10.74, "CCSD(T)": 10.59}, {"member": "CoCl(NH2) (X = NH2, amido)", "note": "In r²SCAN-D4 and B2GP-PLYP-D3(BJ), CoCl(NH2) slid away from the electronic state that it started in.", "ωB97M-V": 9.42, "PBE0-D3(BJ)": 9.19, "r²SCAN-D4": 8.96, "B2GP-PLYP-D3(BJ)": 9.46, "CCSD(T)": 9.43}, {"member": "CoCl(OH) (X = OH, hydroxo)", "ωB97M-V": 10.35, "PBE0-D3(BJ)": 9.96, "r²SCAN-D4": 9.58, "B2GP-PLYP-D3(BJ)": 10.66, "CCSD(T)": 10.27}], "agreement": {"margin": 0.05, "all methods": {"on_each_member's_sign": {"agree": 6, "disagree": 0}, "on_each_pair's_order": {"agree": 12, "disagree": 1, "too_close_to_tell": 2}}, "PBE0-D3(BJ) against ωB97M-V": {"on_each_member's_sign": {"agree": 6, "disagree": 0}, "on_each_pair's_order": {"agree": 14, "disagree": 1}, "mean_difference": -0.352, "mean_absolute_difference_as_percent_of_the_mean_size": 3.3, "mean_absolute_difference_in_changes_between_members_as_percent_of_their_mean_size": 16.9}, "r²SCAN-D4 against ωB97M-V": {"on_each_member's_sign": {"agree": 6, "disagree": 0}, "on_each_pair's_order": {"agree": 14, "disagree": 1}, "mean_difference": -0.77, "mean_absolute_difference_as_percent_of_the_mean_size": 7.3, "mean_absolute_difference_in_changes_between_members_as_percent_of_their_mean_size": 28.3}, "B2GP-PLYP-D3(BJ) against ωB97M-V": {"on_each_member's_sign": {"agree": 6, "disagree": 0}, "on_each_pair's_order": {"agree": 12, "disagree": 1, "too_close_to_tell": 2}, "mean_difference": 0.0283, "mean_absolute_difference_as_percent_of_the_mean_size": 1.1, "mean_absolute_difference_in_changes_between_members_as_percent_of_their_mean_size": 29.9}, "CCSD(T) against ωB97M-V": {"on_each_member's_sign": {"agree": 6, "disagree": 0}, "on_each_pair's_order": {"agree": 14, "disagree": 1}, "mean_difference": -0.0733, "mean_absolute_difference_as_percent_of_the_mean_size": 0.7, "mean_absolute_difference_in_changes_between_members_as_percent_of_their_mean_size": 13.1}}}, {"quantity": "the adiabatic ionisation energy, in eV", "methods_and_checks": ["Single points in PySCF, in a triple-zeta basis with diffuse functions (quadruple zeta for CCSD(T)), on ωB97X-D3(BJ) structures, with a shared spin–orbit shift and, unless the value is vertical, zero-point energy. A member may never have been made. Each ion has the lowest form that any start reached. Other isomers weren't searched for, and may lie lower. The check that follows covers only the members that are marked as within it. On 23 measured adiabatic ionisation energies of transition metals' compounds (small oxides, carbonyls, Cp compounds and three monofluorides), ωB97M-V is off by a mean of 0.22 eV (2.9%), which passes the limit of 5% that was set beforehand, as do its trends."], "members": [{"member": "CoHCl (X = H)", "note": "CoHCl⁺ has 1 stretched or broken Co–H bond (2.92 Å) and 1 new Cl–H contact at a bonding distance (1.29 Å). So this value isn't comparable with an intact ion's.", "ωB97M-V": 8.47, "PBE0-D3(BJ)": 8.6, "r²SCAN-D4": 8.8, "B2GP-PLYP-D3(BJ)": 8.31, "CCSD(T)": 8.7}, {"member": "CoFCl (X = F)", "ωB97M-V": 10.9, "PBE0-D3(BJ)": 10.59, "r²SCAN-D4": 10.06, "B2GP-PLYP-D3(BJ)": 10.88, "CCSD(T)": 10.74}, {"member": "CoCl2 (X = Cl)", "ωB97M-V": 10.82, "PBE0-D3(BJ)": 10.39, "r²SCAN-D4": 9.96, "B2GP-PLYP-D3(BJ)": 10.62, "CCSD(T)": 10.61}, {"member": "CoClBr (X = Br)", "ωB97M-V": 10.61, "PBE0-D3(BJ)": 10.17, "r²SCAN-D4": 9.73, "B2GP-PLYP-D3(BJ)": 10.71, "CCSD(T)": 10.52}, {"member": "CoCl(NH2) (X = NH2, amido)", "note": "In r²SCAN-D4 and B2GP-PLYP-D3(BJ), CoCl(NH2) slid away from the electronic state that it started in. The triplet of CoCl(NH2)⁺ lies too close to its quintet to be sure of its spin.", "ωB97M-V": 9.27, "PBE0-D3(BJ)": 9.07, "r²SCAN-D4": 8.91, "B2GP-PLYP-D3(BJ)": 9.27, "CCSD(T)": 9.29}, {"member": "CoCl(OH) (X = OH, hydroxo)", "ωB97M-V": 10.17, "PBE0-D3(BJ)": 9.8, "r²SCAN-D4": 9.45, "B2GP-PLYP-D3(BJ)": 10.03, "CCSD(T)": 10.0}], "agreement": {"margin": 0.05, "all methods": {"on_each_member's_sign": {"agree": 6, "disagree": 0}, "on_each_pair's_order": {"agree": 14, "disagree": 1}}, "PBE0-D3(BJ) against ωB97M-V": {"on_each_member's_sign": {"agree": 6, "disagree": 0}, "on_each_pair's_order": {"agree": 15, "disagree": 0}, "mean_difference": -0.27, "mean_absolute_difference_as_percent_of_the_mean_size": 3.1, "mean_absolute_difference_in_changes_between_members_as_percent_of_their_mean_size": 20.9}, "r²SCAN-D4 against ωB97M-V": {"on_each_member's_sign": {"agree": 6, "disagree": 0}, "on_each_pair's_order": {"agree": 15, "disagree": 0}, "mean_difference": -0.555, "mean_absolute_difference_as_percent_of_the_mean_size": 6.6, "mean_absolute_difference_in_changes_between_members_as_percent_of_their_mean_size": 44.5}, "B2GP-PLYP-D3(BJ) against ωB97M-V": {"on_each_member's_sign": {"agree": 6, "disagree": 0}, "on_each_pair's_order": {"agree": 14, "disagree": 1}, "mean_difference": -0.07, "mean_absolute_difference_as_percent_of_the_mean_size": 1.0, "mean_absolute_difference_in_changes_between_members_as_percent_of_their_mean_size": 12.2}, "CCSD(T) against ωB97M-V": {"on_each_member's_sign": {"agree": 6, "disagree": 0}, "on_each_pair's_order": {"agree": 15, "disagree": 0}, "mean_difference": -0.0633, "mean_absolute_difference_as_percent_of_the_mean_size": 1.5, "mean_absolute_difference_in_changes_between_members_as_percent_of_their_mean_size": 16.5}}}, {"quantity": "the adiabatic electron affinity, in eV", "methods_and_checks": ["Single points in PySCF, in a triple-zeta basis with diffuse functions (quadruple zeta for CCSD(T)), on ωB97X-D3(BJ) structures, with a shared spin–orbit shift and, unless the value is vertical, zero-point energy. A member may never have been made. Each ion has the lowest form that any start reached. Other isomers weren't searched for, and may lie lower. The check that follows covers only the members that are marked as within it. On 36 measured adiabatic electron affinities of transition metals' compounds (mostly oxides and carbonyls, with only two halides), ωB97M-V is off by a mean of 0.20 eV (9.8%), which passes the limit of 12% that was set beforehand, as do its trends."], "members": [{"member": "CoHCl (X = H)", "ωB97M-V": 2.09, "PBE0-D3(BJ)": 1.96, "r²SCAN-D4": 2.21, "B2GP-PLYP-D3(BJ)": 2.23, "CCSD(T)": 2.01}, {"member": "CoFCl (X = F)", "note": "In the reference determinant of CCSD(T), CoFCl⁻ is a mixture of spins (⟨S²⟩ is 2.19, against 2.00 for a pure triplet), which makes CCSD(T) and B2GP-PLYP-D3(BJ) less sure.", "ωB97M-V": 2.31, "PBE0-D3(BJ)": 2.17, "r²SCAN-D4": 2.42, "B2GP-PLYP-D3(BJ)": 2.12, "CCSD(T)": 2.26}, {"member": "CoCl2 (X = Cl)", "note": "In the reference determinant of B2GP-PLYP-D3(BJ), CoCl2⁻ is a mixture of spins (⟨S²⟩ is 2.17, against 2.00 for a pure triplet), which makes B2GP-PLYP-D3(BJ) less sure.", "ωB97M-V": 2.53, "PBE0-D3(BJ)": 2.42, "r²SCAN-D4": 2.52, "B2GP-PLYP-D3(BJ)": 2.69, "CCSD(T)": 2.48}, {"member": "CoClBr (X = Br)", "ωB97M-V": 2.6, "PBE0-D3(BJ)": 2.48, "r²SCAN-D4": 2.57, "B2GP-PLYP-D3(BJ)": 2.81, "CCSD(T)": 2.55}, {"member": "CoCl(NH2) (X = NH2, amido)", "note": "In r²SCAN-D4 and B2GP-PLYP-D3(BJ), CoCl(NH2) slid away from the electronic state that it started in. In the reference determinant of B2GP-PLYP-D3(BJ), CoCl(NH2)⁻ is a mixture of spins (⟨S²⟩ is 2.42, against 2.00 for a pure triplet), which makes B2GP-PLYP-D3(BJ) less sure.", "ωB97M-V": 1.74, "PBE0-D3(BJ)": 1.58, "r²SCAN-D4": 1.7, "B2GP-PLYP-D3(BJ)": 1.62, "CCSD(T)": 1.74}, {"member": "CoCl(OH) (X = OH, hydroxo)", "note": "In the reference determinant of CCSD(T), CoCl(OH)⁻ is a mixture of spins (⟨S²⟩ is 2.20, against 2.00 for a pure triplet), which makes CCSD(T) and B2GP-PLYP-D3(BJ) less sure.", "ωB97M-V": 1.87, "PBE0-D3(BJ)": 1.79, "r²SCAN-D4": 1.91, "B2GP-PLYP-D3(BJ)": 1.73, "CCSD(T)": 1.86}], "agreement": {"margin": 0.05, "all methods": {"on_each_member's_sign": {"agree": 6, "disagree": 0}, "on_each_pair's_order": {"agree": 13, "disagree": 1, "too_close_to_tell": 1}}, "PBE0-D3(BJ) against ωB97M-V": {"on_each_member's_sign": {"agree": 6, "disagree": 0}, "on_each_pair's_order": {"agree": 15, "disagree": 0}, "mean_difference": -0.123, "mean_absolute_difference_as_percent_of_the_mean_size": 5.6, "mean_absolute_difference_in_changes_between_members_as_percent_of_their_mean_size": 7.7}, "r²SCAN-D4 against ωB97M-V": {"on_each_member's_sign": {"agree": 6, "disagree": 0}, "on_each_pair's_order": {"agree": 14, "disagree": 0, "too_close_to_tell": 1}, "mean_difference": 0.0317, "mean_absolute_difference_as_percent_of_the_mean_size": 2.7, "mean_absolute_difference_in_changes_between_members_as_percent_of_their_mean_size": 19.5}, "B2GP-PLYP-D3(BJ) against ωB97M-V": {"on_each_member's_sign": {"agree": 6, "disagree": 0}, "on_each_pair's_order": {"agree": 14, "disagree": 1}, "mean_difference": 0.01, "mean_absolute_difference_as_percent_of_the_mean_size": 7.3, "mean_absolute_difference_in_changes_between_members_as_percent_of_their_mean_size": 48.6}, "CCSD(T) against ωB97M-V": {"on_each_member's_sign": {"agree": 6, "disagree": 0}, "on_each_pair's_order": {"agree": 15, "disagree": 0}, "mean_difference": -0.04, "mean_absolute_difference_as_percent_of_the_mean_size": 1.8, "mean_absolute_difference_in_changes_between_members_as_percent_of_their_mean_size": 8.0}}}, {"quantity": "the peak of the total cross section for ionisation by electrons, in Å²", "methods_and_checks": ["The binary-encounter-Bethe (BEB) model, on PySCF's Hartree–Fock orbitals with its threshold moved to DFT's ionisation energy, or on G₀W₀'s levels from ωB97X-D3(BJ). Both have core potentials beyond Ne. On 1 measured peak cross section of a transition metal's compound, BEB on Hartree–Fock's levels is off by 0.30 Å² (2.0%), but that is too few to judge."], "members": [{"member": "CoHCl (X = H)", "BEB on Hartree–Fock's levels": 7.04, "BEB on G₀W₀'s levels": 7.24}, {"member": "CoFCl (X = F)", "BEB on Hartree–Fock's levels": 7.11, "BEB on G₀W₀'s levels": 7.49}, {"member": "CoCl2 (X = Cl)", "BEB on Hartree–Fock's levels": 8.89, "BEB on G₀W₀'s levels": 9.72}, {"member": "CoClBr (X = Br)", "BEB on Hartree–Fock's levels": 9.75, "BEB on G₀W₀'s levels": 10.4}, {"member": "CoCl(NH2) (X = NH2, amido)", "note": "In r²SCAN-D4 and B2GP-PLYP-D3(BJ), CoCl(NH2) slid away from the electronic state that it started in.", "BEB on Hartree–Fock's levels": 8.77, "BEB on G₀W₀'s levels": 9.65}, {"member": "CoCl(OH) (X = OH, hydroxo)", "BEB on Hartree–Fock's levels": 7.65, "BEB on G₀W₀'s levels": 8.58}], "agreement": {"BEB on G₀W₀'s levels against BEB on Hartree–Fock's levels": {"on_each_member's_sign": {"agree": 6, "disagree": 0}, "on_each_pair's_order": {"agree": 15, "disagree": 0}, "mean_difference": 0.645, "mean_absolute_difference_as_percent_of_the_mean_size": 7.9, "mean_absolute_difference_in_changes_between_members_as_percent_of_their_mean_size": 26.6}}}, {"quantity": "the mean static electronic polarisability, in Å³", "methods_and_checks": ["ωB97M-V without its VV10 term, in PySCF, with all electrons in x2c-TZVPPall and diffuse functions. The polarisability is the electronic part alone, from the dipole in small static fields. The check that follows covers only the members that are marked as within it. On 16 measured polarisabilities (of hydrides, halides, three metallocenes and OsO4), ωB97M-V is off by a mean of 0.31 Å³ (3.6%), which passes the limit of 6% that was set beforehand, as do its trends."], "members": [{"member": "CoHCl (X = H)", "ωB97M-V": 6.5}, {"member": "CoFCl (X = F)", "ωB97M-V": 5.59}, {"member": "CoCl2 (X = Cl)", "ωB97M-V": 8.24}, {"member": "CoClBr (X = Br)", "ωB97M-V": 9.48}, {"member": "CoCl(NH2) (X = NH2, amido)", "note": "In r²SCAN-D4 and B2GP-PLYP-D3(BJ), CoCl(NH2) slid away from the electronic state that it started in.", "ωB97M-V": 8.13}, {"member": "CoCl(OH) (X = OH, hydroxo)", "ωB97M-V": 6.82}]}]}